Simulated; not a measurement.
{"fragment": "SiHCl3", "formula": "SiHCl3", "covered_by": "Si*, 20 in the cell, or 12.6 a nm²", "face": "MnP-type RhSi(011)", "about": "Part of a network of reactions for the thermal atomic layer deposition of RhSi on itself. The slab was cut from the crystal at rev-vdW-DF2's lattice (a = 5.570, b = 3.107, c = 6.393 Å), and is 7.0 Å thick, with its lowest 50% of atoms held and Si outermost. In rev-vdW-DF2 it had the lowest surface energy of 38 endings of 9 low-index faces that aren't polar, each in its smallest cell, at chemical potentials midway between those of the film's equilibria with its two neighbouring solids. In rev-vdW-DF2's tests of this slab with Cl, CO and an adatom, a finer k-mesh than the energies' moved an energy of adsorption by up to 0.02 eV (1.2%), and more held layers by 0.05 eV (3.8%), where the percentages are of those energies' mean size. The film is taken to be this form of the crystal, though it may grow in another, or be amorphous.", "method": "Plane-wave PAW DFT in our DFT code. rev-vdW-DF2 made the structures and vibrations, from starts that learned potentials proposed, and r²SCAN+rVV10, optB88-vdW and RPBE are single points on those structures. optB88-vdW is close kin to rev-vdW-DF2, so their agreement shows little. RPBE has no dispersion, so it binds large fragments too weakly, to the slab and to each other. A star marks what is adsorbed. Energies are electronic, with no zero-point energy unless they say so. PET-MAD ran with D3 dispersion. The slab is Rh48Si48, with its lowest 48 atoms held, in a cell of 1.58 nm² by 27.5 Å, with a dipole correction. Its k-mesh is 2×2 shifted for structures and 2×2 shifted for energies, which are extrapolated from a Gaussian smearing of 0.2 eV. Each energy had a search for lower electronic states. rev-vdW-DF2's also tested for a magnet, and the other methods have spin only where it found one. In a bond or a structure the slab's atoms are marked (s) and the layer's (l), and z is from the slab's highest atom under the layer alone. Atoms count as bonded within 1.22 times the sum of their covalent radii plus 0.1 Å, and hollows of different stacking aren't told apart. Wavenumbers are with the slab held still, so by the reduced mass the stretch of a bond to one of its atoms is too low, by up to about half where that atom is much the lighter. The layer is held still too, so the stretch of a heavy atom's bond to one of its light atoms can be several times too low. The layer serves as the surface. Its atoms stay near their places in the lowest arrangement found in which all touch the slab, and none of the slab's moves by over about 1.8 Å. Each energy is taken against that layer alone. Whatever the equation names is added to the whole layer. Whether such a layer would form, or last at a process's temperature, isn't tested here.", "the_layer_alone_in_rev-vdW-DF2": {"copies_by_their_bonds": {"Si to 2 Rh and 1 Si": 8, "Si to 1 Rh and 1 Si": 7, "Si to 1 Si": 3, "Si to 2 Rh": 1, "Si to 1 Rh and 2 Si": 1}, "contacts_of_bonding_length_between_copies": {"Si–Si": 27}}, "known_errors": ["Against 9 binding energies of H, O and small molecules on Ru, Rh and Ir, derived from measurements, the mean absolute error was 0.33 eV (29% of the mean size) in rev-vdW-DF2, 0.49 (43%) in r²SCAN+rVV10, 0.33 (29%) in optB88-vdW and 0.29 (25%) in RPBE. In rev-vdW-DF2, all of them were too strong. RPBE's error is mostly that of NH₃ and two alkanes, which it binds too weakly or not at all. In rev-vdW-DF2, 7 differences between them of over 0.2 eV (0.61 on average) were 25% off, and 100% had the right sign. So rev-vdW-DF2 missed our pass mark (0.2 eV and 25%, with differences under 50% off and 85% right in sign). Trends between faces are barely tested. No measured case had a halogen, a precursor or a large ligand, or was on Mo or a compound.", "That check is of clean faces. Among spectators only two values were checked, water's binding among O on Ru and CO's barrier to burning among O on Rh (with 0.44 of a layer, against the measured 0.5), and the mean absolute error was 0.18 eV (20% of the mean size) in rev-vdW-DF2, 0.33 (37%) in r²SCAN+rVV10, 0.18 (21%) in optB88-vdW and 0.27 (30%) in RPBE. These are too few for a pass.", "A lower arrangement may exist. A fragment that is no step's reactant has seldom had such a start.", "Of 161 random states and tops on covered faces, a search twice as long from another seed found one lower by over 0.1 eV for 29 (18%), by 1.12 eV at most, and only a higher one for 25. It found one for 1 of the 2 that had none.", "In 14 random cases with no spin in the narrower cells, VASP's r²SCAN+rVV10 gave the saddles' heights over their two ends within 0.008 eV of this program's on average (1.0% of their mean size), and 0.04 eV at worst."], "search": "The learned potential PET-MAD relaxed 112 starts, and then 64 changes to the lowest. The starts brought the free molecule down onto the layer, so a lower form may lie behind a barrier. Another learned potential relaxed the lowest again, with more starts. DFT relaxed 5 of the proposed structures.", "reaction": "SiHCl3(g) → SiHCl3*", "its_energy_eV": {"covered": {"rev-vdW-DF2": -0.44, "r²SCAN+rVV10": -0.45, "optB88-vdW": -0.54, "RPBE": 0.24, "range": "0.78 eV, 187% of their mean size (0.10 eV without RPBE)", "signs": "differ, but only by RPBE's"}, "clean": {"rev-vdW-DF2": -0.49, "r²SCAN+rVV10": -0.55, "optB88-vdW": -0.58, "RPBE": 0.23}}, "rise_from_the_clean_face_eV": {"rev-vdW-DF2": 0.05, "r²SCAN+rVV10": 0.11, "optB88-vdW": 0.04, "RPBE": 0.01, "range": "0.10 eV, of values near zero (0.07 eV without RPBE)", "signs": "too near zero to tell"}, "in_rev-vdW-DF2": {"bonded": "no bond to the slab", "bonded_on_the_clean_face": "H to 1 Rh", "bonds_to_the_slab_Å": "none, and the nearest contact is 2.99 Å", "own_bonds_Å": {"Cl1–Si2": 2.04, "Si2–H3": 1.48, "Si2–Cl4": 2.05, "Si2–Cl5": 2.05}, "bader_charge_e": -0.07, "bader_charges_e": {"Cl1": -0.73, "Si2": 2.79, "H3": -0.64, "Cl4": -0.74, "Cl5": -0.74}, "work_function_eV": {"the_layer_alone": 4.66, "with_it": 4.79}, "wavenumbers_cm-1": "6 12 20 37 42 50 162 166 236 459 558 567 747 750 2214", "structure_Å": "Cl1 0.00 0.00 5.62; Si2 1.63 -0.54 4.51; H3 1.29 -0.48 3.07; Cl4 2.21 -2.44 5.00; Cl5 3.17 0.76 4.90"}, "notes": ["SiHCl3* is bound differently on the clean face (H to 1 Rh), so the two faces' values are of unlike states."], "run_times": ["a search for a fragment's layers with the learned potential PET-MAD (132 atoms): 6,828 s on 16 vCPUs (AMD EPYC).", "anneals by molecular dynamics, and relaxations with a learned potential, and not DFT (116 atoms): 104 s on one shared H100.", "relaxations with a learned potential, and not DFT, 2 runs (116 to 121 atoms): 1 to 20 s each on one shared H100.", "rev-vdW-DF2 relaxation of a slab in our DFT code, 9 runs (116 to 121 atoms): 104 to 548 s each on 16 vCPUs (AMD EPYC, Intel Xeon).", "rev-vdW-DF2 single point on a slab in our DFT code, with a search for lower electronic states, 4 runs (116 to 121 atoms): 54 to 609 s each on 16 vCPUs (AMD EPYC, Intel Xeon).", "a search for a fragment's poses with the learned potential PET-MAD (121 atoms): 467 s on 16 vCPUs (AMD EPYC).", "r²SCAN+rVV10 single point on a slab in our DFT code, with a search for lower electronic states, 2 runs (116 to 121 atoms): 153 to 370 s each on 16 vCPUs (AMD EPYC, Intel Xeon).", "optB88-vdW single point on a slab in our DFT code, with a search for lower electronic states, 2 runs (116 to 121 atoms): 47 to 109 s each on 16 vCPUs (AMD EPYC, Intel Xeon).", "RPBE single point on a slab in our DFT code, with a search for lower electronic states, 2 runs (116 to 121 atoms): 28 to 56 s each on 16 vCPUs (AMD EPYC, Intel Xeon).", "rev-vdW-DF2 force constants of an adsorbate by finite differences in our DFT code (121 atoms): 1,090 s on 16 vCPUs (Intel Xeon)."]}